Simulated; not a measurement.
{"formula": "Tl2SrZnF6", "space_group": "C2/m", "property": "band gap", "method": {"name": "HSE06, without phonons or spin–orbit coupling, but for the values that name the coupling", "program": "dft", "known_error": "In our tests on ten halides of Tl or Pb, HSE06 without spin–orbit coupling missed the measured gap by 0.3 eV on average, either way."}, "notes": ["The change that spin–orbit coupling makes to the gap is from HSE06 made self-consistent with it.", "In our tests on five halides of Tl or Pb, HSE06's gap with the coupling was 0.4 to 1.0 eV narrower than the measured one.", "Coordinates of k are in the reciprocal axes of the conventional cell."], "structure": {"cell": {"a": 10.567, "b": 6.084, "c": 6.335, "beta": 124.36}, "sites": [["Tl", "4i", 0.2394, 0, 0.7249], ["Sr", "2a", 0, 0, 0], ["Zn", "2d", 0, 0.5, 0.5], ["F", "4i", 0.2722, 0, 0.2227], ["F", "8j", 0.0357, 0.2613, 0.3117]], "relaxed_in": "r²SCAN", "starting_structure": "a calculated one from the Alexandria database"}, "values": {"band_gap_eV": 5.28, "gap_type": "direct", "valence_top_at": "zone-boundary point k = (1, 0, 0)", "conduction_bottom_at": "zone-boundary point k = (1, 0, 0)", "least_direct_gap_eV": 5.28, "band_gap_with_spin_orbit_eV": 5.08, "least_direct_gap_with_spin_orbit_eV": 5.08}, "ground_state": {"method": "r²SCAN", "program": "dft", "energy_above_hull_meV_per_atom": 49, "band_gap_eV": 4.53, "band_gap_with_spin_orbit_eV": 4.32, "magnetic_order": "none"}, "run_times": {"this_property": ["HSE06 single point with band energies, 2 runs (10 atoms, 3×3×3 k-mesh): 11 s (bands at 6 k-points) and 13 s (bands at 2 k-points) on 16 vCPUs (Intel Xeon).", "HSE06+SOC single point with band energies (10 atoms, 3×3×3 k-mesh, bands at 2 k-points): 90 s on 16 vCPUs (Intel Xeon).", "Together these used 30 vCPU-minutes."]}}